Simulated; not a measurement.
{"reaction": "[Mo(OH)₄(H₂O)₂] + H₄SiO₄ ⇌ [Mo(H₃SiO₄)(OH)₃(H₂O)] + 2 H₂O", "what": "Exchange of hydroxide, oxide or water for H₄SiO₄, to give Mo(IV) with 1 × silicate, at a net charge of 0", "ligand": {"name": "silicate", "as_a_neutral_molecule": "H₄SiO₄", "SMILES_without_its_movable_protons,_and_with_its_donors_numbered": "[O-:1][Si]([O-:2])([O-:3])[O-:4]"}, "about": "An equilibrium in water at 25 °C and infinite dilution, of the sort that decides what wet etches, cleans and polishes dissolve and keep in solution. A complex here has one central atom, and is given in its lowest form found, with whatever number of bound waters that has. Ions and ligands are crossed to fill series, so many of these species would really precipitate, polymerise or react further, or form too slowly to be seen, and none of that is considered.", "series": ["Exchange of hydroxide, oxide or water for H₄SiO₄, to give M(IV) with 1 × silicate, at a net charge of 0", "Exchange of hydroxide, oxide or water for L, with a charge of 0, to give Mo(IV) with 1 × L, at a net charge of 0", "Exchange of hydroxide, oxide or water for H₄SiO₄, to give Mo(IV) with n × silicate, at a net charge of 0", "Exchange of hydroxide, oxide or water for H₄SiO₄, to give Mo(IV) with 1 × silicate, at a net charge of q"], "method": {"solvent": "There are two models of the water, both inside a continuum. The fuller one gives each solute 12 explicit outer waters, beyond any that are bound to its centre. The other has no outer waters. The continuum has no hydrogen bonds, and hydrates small or highly charged ions too weakly, so without outer waters a reaction that neutralises charge is often too favourable by many powers of ten.", "structures": "The learned potential OrbMol-v2, with a cheap continuum and corrections from DFT, searched the number of bound waters, the donors, the protons' places, the shape and the conformation. The lowest forms were then relaxed in B3LYP-D4 by PySCF, in C-PCM water with SMD's radii, with def2-SVP on H to F, def2-TZVP on heavier atoms (less the main groups' f functions), and diffuse functions on N, chalcogens and halogens. They were ranked by their free energy in ωB97M-V, the main method, less 8 kJ/mol for each bound water, which is our estimate of its gain from outer waters. The lowest was given outer waters, as were any close second and any likely form with one or two more bound waters, which may last only among outer ones. The lowest of those was then taken, by that method and the potential's vibrations, or by DFT's own where those were in doubt. It's used in every method. The model with no outer waters uses the form from which that cluster was begun, which needn't be its own lowest. Except under its clusters, a species is described below as it is with no outer waters.", "outer_waters": "The learned potential searched about 250 arrangements of the outer waters on that form, and B3LYP-D4 relaxed the whole of the likeliest cluster in which the solute keeps its protons and ligands. Its vibrations are from one-sided differences of DFT's forces, less the potential's estimate of their anharmonic error. A solute X has the chemical potential of X(H₂O)₁₂, less that of (H₂O)₁₂ at a twelfth of the liquid's concentration. One minimum so stands for the liquid's many arrangements. Bound waters may come off as it relaxes, which leaves more than 12 outer ones, and those further ones are subtracted at water's own chemical potential. The solute's conformation isn't searched again among the waters, so it may keep an inner hydrogen bond that they would really open. A free ligand, or an ion with only water's ligands, usually has the mean of two or three independent searches. Any CCSD(T) value with outer waters is ωB97M-V's, plus what CCSD(T) changes in the reaction without them, in which each proton is for this counted as H₃O⁺ less H₂O. There is none if a species has another form among the waters.", "free_energies": "All methods share the terms for nuclear motion: a rigid rotor with B3LYP-D4's unscaled harmonic vibrations, from differences of its forces, with Grimme's free-rotor entropy for modes under about 100 cm⁻¹. Small imaginary wavenumbers, which waters' nearly free turns often give, count as real. The terms include the spin's multiplicity and the symmetry number, which for a complex and its clusters is that of its donors on the nearest ideal polyhedron, halved if it's chiral and its ligand isn't. A linear complex has the whole molecule's, if that is larger. Other forms, conformers and orbital degeneracy aren't counted. Solutes are at 1 mol/L, and water is the pure liquid.", "stand_ins": "So it searched again, with a closed-shell element standing in for the centre, for the outer waters of [Mo(OH)₄(H₂O)₂], and for the outer waters of [Mo(H₃SiO₄)(OH)₃(H₂O)]. DFT relaxed both results with the real element, and the second was taken if it was clearly lower or a new form.", "energies": "Final energies are single points by PySCF, in the def2-TZVPD basis with density fitting, in SMD's continuum of water at 25 °C, with SMD18's radii for Br and I and at least 2 Å for each metal. Elements past Kr have def2's scalar-relativistic core potentials, and there is no other relativity, no spin–orbit coupling and no counterpoise correction. The second continuum is C-PCM, with 1.2 times the van der Waals radii (1.32 Å for H, and at least 2.4 Å for metals) and no surface tensions. The values in a vacuum are on the same structures. There most ions with two or more negative charges don't bind their last electrons, which only the basis holds in. Open shells are unrestricted. Several fillings of the centre's open shell were tried where its levels lie close.", "water": "With outer waters, a water molecule's chemical potential is the step from (H₂O)₁₂ to (H₂O)₁₃, by the means of about 16 searches of each. Without them, it's that of one molecule in the continuum, at 55.34 mol/L.", "properties": "Charges, spins and Wiberg's bond orders are of ωB97M-V's orbitals in SMD, in intrinsic atomic orbitals that are built on the free atoms' Hartree–Fock orbitals. The frontier levels are that calculation's too, where the lowest empty one is often a diffuse state, and the dipole is about the centre of mass.", "tests": "Of 464 species that were searched again with twice the starts, 13 came out over 14 kJ/mol lower with outer waters, which is 2.5 powers of ten in a constant, and 13 as much higher. The largest fall was 25 kJ/mol. Of 925 searches of outer waters on ions that had several, 1 ended over 25 kJ/mol above their middle one, or the lower of two. Such a stray is left out, but wouldn't be noticed in a complex with a ligand, which nearly always has only one. In 189 reactions with no outer waters, ωB97M-V/def2-QZVPPD was 2.9 kJ/mol from the main method on average (4.2% of their free energies' mean size). In 189 reactions with no outer waters, ωB97M-V by Psi4 was 0.9 kJ/mol from the main method on average (1.3% of their free energies' mean size).", "runs": "The runs below include those on rival forms, whose warnings needn't apply to the forms that are used."}, "results": [{"model": "with 12 outer waters", "equation": "[Mo(OH)₄(H₂O)₂] + H₄SiO₄ ⇌ [Mo(H₃SiO₄)(OH)₃(H₂O)] + 2 H₂O", "known_error": "We found too few measured constants of this sort to check it. As a rough guide, this is the check of our binding constants. Against 553 binding constants that were measured, or follow from measured constants, ωB97M-V's values with 12 outer waters were 2.5 powers of ten off on average (50% of their mean size), with a mean error of +1.8.", "scatter": "Independent searches of one solute's outer waters scatter by about 6 kJ/mol, which here is a standard deviation of about 1.4 in the value.", "log₁₀ K of exchange": {"ωB97M-V": 0.1, "PBE0-D3(BJ)": 1.9, "r²SCAN-D4": -1.0}, "agreement": "The 3 methods differ in sign, and span 2.9. They share the structures and the model of the water, whose errors aren't in that spread."}, {"model": "with no outer waters", "equation": "[Mo(OH)₄(H₂O)₂] + H₄SiO₄ ⇌ [Mo(H₃SiO₄)(OH)₃(H₂O)] + 2 H₂O", "known_error": "We found too few measured constants of this sort to check it. As a rough guide, this is the check of our binding constants. Against 553 binding constants that were measured, or follow from measured constants, ωB97M-V's values with no outer waters were 9.3 powers of ten off on average (185% of their mean size), with a mean error of +9.3.", "log₁₀ K of exchange": {"ωB97M-V": 3.8, "PBE0-D3(BJ)": 5.0, "r²SCAN-D4": 3.5, "LC-ωPBE-D3(BJ)": 4.8}, "agreement": "The 4 methods agree in sign, and span 1.5, or 39% of ωB97M-V's value. They share the structures and the model of the water, whose errors aren't in that spread.", "in_another_continuum": {"ωB97M-V in C-PCM": 3.8}}], "free_energy's_parts_kJ_per_mol": {"ωB97M-V energy in a vacuum": -48.5, "ωB97M-V SMD solvation": 29.3, "B3LYP-D4 nuclear motion, with spin and symmetry": -2.4, "total with no outer waters": -21.6, "ωB97M-V change to the model with outer waters": 20.8, "total with 12 outer waters": -0.8}, "species": [{"species": "[Mo(OH)₄(H₂O)₂]", "spin": "triplet", "spins_tried": ["triplet", "singlet"], "ωB97M-V_⟨S²⟩": 2.008, "coordination_number": 6, "shape": "distorted octahedral", "opposite_each_other": ["H₂O and OH", "H₂O and OH", "OH and OH"], "bonds_to_the_centre": [{"donor": "OH", "B3LYP-D4_lengths_Å": [1.922, 1.964, 1.965, 2.004], "ωB97M-V_bond_orders": [0.83, 0.73, 0.72, 0.67]}, {"donor": "H₂O", "B3LYP-D4_lengths_Å": [2.243, 2.336], "ωB97M-V_bond_orders": [0.25, 0.21]}], "ωB97M-V_charges_e": {"Mo": 1.69, "OH, on average": -0.5, "H₂O, on average": 0.15}, "ωB97M-V_spin_on_the_centre": 1.86, "most_positive_proton": {"on": "O", "ωB97M-V_charge_e": 0.439, "B3LYP-D4_bond_length_Å": 0.972}, "ωB97M-V_levels_eV": {"highest filled": -8.142, "lowest empty": 0.595}, "ωB97M-V_dipole_D": 12.81, "ωB97M-V_SMD_solvation_energy_kJ_per_mol": -195.0, "B3LYP-D4_zero_point_energy_kJ_per_mol": 265.1, "symmetry_number": 2, "searched": {"relaxations by the learned potential": 660, "constitutions ranked by DFT": 36, "forms that DFT began to relax": 19}, "other_forms": [{"form": "[Mo(OH)₄(H₂O)]", "spin": "triplet", "shape": "trigonal bipyramidal", "donors": {"OH": 4, "H₂O": 1}, "free_energy_above_it_with_no_outer_waters_kJ_per_mol": {"ωB97M-V": -6.7, "PBE0-D3(BJ)": -12.8, "r²SCAN-D4": -6.5, "LC-ωPBE-D3(BJ)": -9.7}}, {"form": "[MoO(OH)₂(H₂O)₂]", "spin": "singlet", "shape": "square pyramidal", "donors": {"H₂O": 2, "OH": 2, "O": 1}, "free_energy_above_it_with_no_outer_waters_kJ_per_mol": {"ωB97M-V": 14.5, "PBE0-D3(BJ)": 26.6, "r²SCAN-D4": 43.4, "LC-ωPBE-D3(BJ)": 31.9}}], "forms_compared_with_outer_waters": {"about": "Each is from its own search, and as DFT left it. Their free energies are by ωB97M-V and the learned potential's vibrations, and are unsure by about 10 kJ/mol. ", "forms": [{"form": "[Mo(OH)₄(H₂O)₂]", "spin": "triplet", "shape": "octahedral", "donors": {"OH": 4, "H₂O": 2}, "free_energy_kJ_per_mol": 0}, {"form": "[Mo(OH)₄(H₂O)]", "spin": "triplet", "shape": "trigonal bipyramidal", "donors": {"OH": 4, "H₂O": 1}, "free_energy_kJ_per_mol": 23}]}, "its_clusters_with_outer_waters": [{"hydrogen_bonds_given_to_the_outer_waters": 7, "hydrogen_bonds_taken_from_them": 7, "ωB97M-V_charge_on_them_e": -0.03, "B3LYP-D4_bonds_to_the_centre_Å": {"OH": [1.901, 1.989, 1.991, 2.037], "H₂O": [2.216, 2.295]}, "ωB97M-V_chemical_potential_less_that_with_no_outer_waters_kJ_per_mol": -21.1}, {"hydrogen_bonds_given_to_the_outer_waters": 7, "hydrogen_bonds_taken_from_them": 6, "ωB97M-V_charge_on_them_e": 0.01, "B3LYP-D4_bonds_to_the_centre_Å": {"OH": [1.936, 1.955, 1.976, 2.065], "H₂O": [2.17, 2.289]}, "ωB97M-V_chemical_potential_less_that_with_no_outer_waters_kJ_per_mol": -24.9}]}, {"species": "H₄SiO₄", "spin": "singlet", "the_ligands'_movable_protons_are_on": {"O": 4}, "most_positive_proton": {"on": "O", "ωB97M-V_charge_e": 0.428, "B3LYP-D4_bond_length_Å": 0.969}, "ωB97M-V_most_negative_donor's_charge_e": -0.92, "ωB97M-V_levels_eV": {"highest filled": -11.719, "lowest empty": 0.585}, "ωB97M-V_dipole_D": 0.04, "ωB97M-V_SMD_solvation_energy_kJ_per_mol": -61.8, "B3LYP-D4_zero_point_energy_kJ_per_mol": 146.7, "symmetry_number": 2, "searched": {"relaxations by the learned potential": 176, "constitutions ranked by DFT": 1, "forms that DFT began to relax": 5}, "its_clusters_with_outer_waters": [{"hydrogen_bonds_given_to_the_outer_waters": 4, "hydrogen_bonds_taken_from_them": 5, "ωB97M-V_charge_on_them_e": 0.13, "ωB97M-V_chemical_potential_less_that_with_no_outer_waters_kJ_per_mol": 3.9}, {"hydrogen_bonds_given_to_the_outer_waters": 4, "hydrogen_bonds_taken_from_them": 5, "ωB97M-V_charge_on_them_e": 0.13, "ωB97M-V_chemical_potential_less_that_with_no_outer_waters_kJ_per_mol": 3.7}, {"hydrogen_bonds_given_to_the_outer_waters": 4, "hydrogen_bonds_taken_from_them": 5, "ωB97M-V_charge_on_them_e": 0.12, "ωB97M-V_chemical_potential_less_that_with_no_outer_waters_kJ_per_mol": 6.5}]}, {"species": "[Mo(H₃SiO₄)(OH)₃(H₂O)]", "spin": "triplet", "spins_tried": ["triplet", "singlet"], "ωB97M-V_⟨S²⟩": 2.008, "coordination_number": 5, "shape": "trigonal bipyramidal", "opposite_each_other": ["H₂O and O of H₃SiO₄"], "bonds_to_the_centre": [{"donor": "O of H₃SiO₄", "B3LYP-D4_lengths_Å": [2.015], "ωB97M-V_bond_orders": [0.58]}, {"donor": "OH", "B3LYP-D4_lengths_Å": [1.909, 1.918, 1.92], "ωB97M-V_bond_orders": [0.86, 0.82, 0.82]}, {"donor": "H₂O", "B3LYP-D4_lengths_Å": [2.214], "ωB97M-V_bond_orders": [0.28]}], "ωB97M-V_charges_e": {"Mo": 1.72, "H₃SiO₄": -0.57, "H₂O": 0.18, "OH, on average": -0.44}, "ωB97M-V_spin_on_the_centre": 1.87, "the_ligands'_movable_protons_are_on": {"O": 3}, "most_positive_proton": {"on": "O", "ωB97M-V_charge_e": 0.443, "B3LYP-D4_bond_length_Å": 0.972}, "ωB97M-V_levels_eV": {"highest filled": -8.299, "lowest empty": 0.515}, "ωB97M-V_dipole_D": 7.07, "ωB97M-V_SMD_solvation_energy_kJ_per_mol": -165.9, "B3LYP-D4_zero_point_energy_kJ_per_mol": 295.1, "symmetry_number": 3, "searched": {"relaxations by the learned potential": 440, "constitutions ranked by DFT": 57, "forms that DFT began to relax": 18}, "other_forms": [{"form": "[Mo(H₃SiO₄)(OH)₃(H₂O)₂]", "spin": "triplet", "shape": "octahedral", "donors": {"O of H₃SiO₄": 1, "H₂O": 2, "OH": 3}, "the_ligands'_movable_protons_are_on": {"O": 3}, "free_energy_above_it_with_no_outer_waters_kJ_per_mol": {"ωB97M-V": 2.9, "PBE0-D3(BJ)": 7.0, "r²SCAN-D4": 0.3, "LC-ωPBE-D3(BJ)": 5.7}}, {"form": "[MoO(H₃SiO₄)(OH)(H₂O)₃]", "spin": "singlet", "shape": "octahedral", "donors": {"O of H₃SiO₄": 1, "OH": 1, "H₂O": 3, "O": 1}, "the_ligands'_movable_protons_are_on": {"O": 3}, "free_energy_above_it_with_no_outer_waters_kJ_per_mol": {"ωB97M-V": 33.6, "PBE0-D3(BJ)": 59.5, "r²SCAN-D4": 64.6, "LC-ωPBE-D3(BJ)": 58.1}}], "B3LYP-D4_harmonic_wavenumbers_cm⁻¹": "30 44 81 112 132 136 164 170 174 184 190 219 234 240 265 322 340 350 375 397 413 438 450 486 618 625 634 646 655 768 782 806 811 840 862 870 920 987 1032 1591 3509 3727 3731 3734 3807 3807 3811 3814", "B3LYP-D4_atoms_Å": "Mo 0.000 0.000 0.000; O -0.629 -1.789 -0.681; Si -0.481 -2.754 -1.941; O 0.365 -4.142 -1.673; O -1.976 -3.250 -2.406; O 0.275 -1.864 -3.119; O 0.631 1.997 0.717; O 0.875 0.443 -1.638; O 1.000 -0.844 1.404; O -1.794 0.602 0.311; H 0.627 -2.299 -3.910; H -2.046 -3.951 -3.071; H 1.581 2.199 0.672; H 0.345 2.253 1.610; H 1.307 -4.067 -1.456; H -2.483 -0.052 0.100; H 0.808 -0.255 -2.327; H 1.469 -0.236 2.001", "forms_compared_with_outer_waters": {"about": "Each is from its own search, and as DFT left it. Their free energies are by ωB97M-V and the learned potential's vibrations, and are unsure by about 10 kJ/mol. ", "forms": [{"form": "[Mo(H₃SiO₄)(OH)₃(H₂O)]", "spin": "triplet", "shape": "trigonal bipyramidal", "donors": {"O of H₃SiO₄": 1, "H₂O": 1, "OH": 3}, "the_ligands'_movable_protons_are_on": {"O": 3}, "free_energy_kJ_per_mol": 0}, {"form": "[Mo(H₃SiO₄)(OH)₃(H₂O)₂]", "spin": "triplet", "shape": "octahedral", "donors": {"O of H₃SiO₄": 1, "H₂O": 2, "OH": 3}, "the_ligands'_movable_protons_are_on": {"O": 3}, "free_energy_kJ_per_mol": 8}]}, "its_clusters_with_outer_waters": [{"hydrogen_bonds_given_to_the_outer_waters": 7, "hydrogen_bonds_taken_from_them": 6, "ωB97M-V_charge_on_them_e": 0.2, "B3LYP-D4_bonds_to_the_centre_Å": {"O of H₃SiO₄": [2.024], "OH": [1.911, 1.924, 1.926], "H₂O": [2.17]}, "ωB97M-V_chemical_potential_less_that_with_no_outer_waters_kJ_per_mol": -15.5}], "the_first_cluster's_B3LYP-D4_atoms_Å": "Mo 0.000 0.000 0.000; O -0.061 -2.013 -0.202; Si -0.098 -3.105 -1.368; O 0.801 -4.449 -1.048; O -1.646 -3.623 -1.566; O 0.469 -2.373 -2.735; O 0.040 2.163 0.164; O 0.661 0.223 -1.793; O 1.252 -0.199 1.430; O -1.886 0.098 0.377; H 0.677 -2.925 -3.534; H -1.845 -4.400 -2.154; H 0.931 2.602 0.120; H -0.465 2.597 0.904; H 1.744 -4.280 -0.764; H -2.398 -0.749 0.267; H 0.704 -0.625 -2.297; H 1.611 0.625 1.854; O -3.497 2.286 0.493; H -3.555 2.680 -0.390; H -2.938 1.474 0.378; O 3.118 1.432 -1.920; H 3.234 1.816 -2.802; H 2.231 0.992 -1.941; O -2.060 -5.777 -3.139; H -1.122 -6.064 -3.246; H -2.353 -5.533 -4.030; O -1.515 3.265 2.056; H -2.335 3.106 1.521; H -1.466 4.221 2.209; O -3.355 -2.174 0.020; H -4.164 -1.961 -0.468; H -2.827 -2.743 -0.590; O 0.666 -6.194 -3.155; H 0.822 -5.693 -2.316; H 1.162 -7.022 -3.082; O 3.267 -3.825 -0.250; H 3.113 -3.303 0.581; H 3.810 -4.581 0.020; O -1.897 0.680 3.229; H -1.719 1.632 3.105; H -1.938 0.354 2.308; O 2.409 2.008 2.559; H 1.768 2.519 3.076; H 2.537 2.524 1.732; O 2.534 3.163 0.052; H 2.666 4.089 -0.204; H 2.853 2.607 -0.710; O 1.041 -4.015 -4.814; H 0.346 -4.012 -5.490; H 0.950 -4.883 -4.356; O 2.704 -2.402 1.989; H 2.172 -1.587 1.785; H 3.483 -2.080 2.467"}], "run_times": ["a search by a learned potential (OrbMol-v2, with a cheap continuum), with single points by B3LYP-D4 in C-PCM water in PySCF, 4 runs (3 to 15 atoms): 18 to 249 s each on 8 vCPUs (AMD EPYC).", "relaxation of the likeliest forms by B3LYP-D4 in C-PCM water, in PySCF, 5 runs (15 to 21 atoms): 93 to 845 s each on 8 vCPUs (AMD EPYC, Intel Xeon).", "a search by a learned potential (OrbMol-v2, with a cheap continuum), with single points and forces by B3LYP-D4 in C-PCM water in PySCF, 3 runs (15 atoms): 194 to 299 s each on 8 vCPUs (AMD EPYC).", "relaxation of the likeliest forms by B3LYP-D4 in C-PCM water, in PySCF, 2 runs (3 to 9 atoms): 17 to 154 s each on 4 vCPUs (AMD EPYC).", "vibrations by B3LYP-D4 in C-PCM water, in PySCF, 3 runs (3 to 12 atoms): 5 to 328 s each on 4 vCPUs (AMD EPYC, Intel Xeon).", "def2-TZVPD single points in PySCF, in four functionals in SMD water, and in ωB97M-V also in C-PCM and a vacuum, 21 runs (3 to 21 atoms): 11 to 1,203 s each on 4 vCPUs (AMD EPYC, Intel Xeon).", "vibrations by B3LYP-D4 in C-PCM water, in PySCF, 5 runs (12 to 21 atoms): 169 to 947 s each on 16 vCPUs (AMD EPYC, Intel Xeon).", "a search of outer waters by a learned potential (OrbMol-v2, with a cheap continuum), 9 runs (45 to 57 atoms): 441 to 1,212 s each on 32 vCPUs (AMD EPYC, Intel Xeon).", "relaxation with outer waters by B3LYP-D4 in C-PCM water, in PySCF, 11 runs (45 to 51 atoms): 342 to 2,470 s each on 16 vCPUs (AMD EPYC, Intel Xeon).", "a search of outer waters by a learned potential (OrbMol-v2, with a cheap continuum), with a closed-shell stand-in for the centre, 6 runs (48 to 57 atoms): 566 to 1,731 s each on 32 vCPUs (AMD EPYC, Intel Xeon).", "def2-TZVPD single points in PySCF, in three functionals in SMD water, 7 runs (45 to 51 atoms): 561 to 1,326 s each on 16 vCPUs (AMD EPYC, Intel Xeon).", "vibrations with outer waters by B3LYP-D4 in C-PCM water, in PySCF, 13 runs (45 to 54 atoms): 1,294 to 2,524 s each on 32 vCPUs (AMD EPYC, Intel Xeon).", "a search by a learned potential (OrbMol-v2, with a cheap continuum), with single points and forces by B3LYP-D4 in C-PCM water in PySCF, 2 runs (21 to 24 atoms): 563 to 609 s each on 16 vCPUs (AMD EPYC, Intel Xeon).", "relaxation of the likeliest forms by B3LYP-D4 in C-PCM water, in PySCF (21 atoms): 955 s on 16 vCPUs (AMD EPYC).", "relaxation with outer waters by B3LYP-D4 in C-PCM water, in PySCF, 4 runs (54 to 57 atoms): 1,214 to 1,912 s each on 32 vCPUs (AMD EPYC, Intel Xeon).", "def2-TZVPD single points in PySCF, in three functionals in SMD water, 2 runs (54 to 57 atoms): 1,187 to 1,192 s each on 32 vCPUs (AMD EPYC)."]}